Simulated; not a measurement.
{"formula": "EuSc2Se4", "space_group": "Pnma", "property": "electric field gradients and quadrupole couplings", "method": {"name": "r²SCAN", "program": "dft", "known_error": "In our tests on 74 crystals, none a known magnet or with a U, 83 quadrupole couplings lay typically 10% from the measured ones, but small ones can be far off, and in four salts with nearly degenerate d orbitals Fe's Mössbauer splittings were mostly 1.6 to 3 times too large."}, "notes": ["The gradients are for atoms at rest. Vzz is the tensor's principal value of largest size. A coupling is the size of eQVzz/h, for the isotope's tabulated quadrupole moment Q (Stone, IAEA, INDC(NDS)-0833, 2021). A site's number counts its element's sites in the structure's order.", "Spin–orbit coupling is left out, which can move the gradients at and beside Eu. In our tests it moved some heavy elements' by next to nothing, and Bi's in Bi₂Se₃ by over half.", "We haven't compared a gradient at Eu with measurement, so the known error doesn't cover it.", "The gradients are those of the magnetic state, whose order, uneven filling of the orbitals or slight distortion can give a site a gradient or an asymmetry that the structure's symmetry forbids. Where it makes a site's atoms differ, the largest is given. An NQR line leaves out the hyperfine field of that order, which would split it.", "The remaining notes are on the crystal's structure and ground state.", "r²SCAN can make the volume of a compound of divalent Eu 5% too small.", "r²SCAN puts europium's filled 4f states too high, so the real gap may be much wider than r²SCAN's.", "r²SCAN can choose the wrong magnetic order, or give one to a crystal that really has none."], "caution": "The crystal's structure or ground state is in some doubt; see the notes after the results.", "structure": {"cell": {"a": 12.142, "b": 3.938, "c": 14.238}, "sites": [["Eu", "4c", 0.2385, 0.25, 0.1688], ["Sc", "4c", 0.0565, 0.25, 0.3889], ["Sc", "4c", 0.0834, 0.25, 0.9037], ["Se", "4c", 0.0916, 0.25, 0.5747], ["Se", "4c", 0.2973, 0.25, 0.8366], ["Se", "4c", 0.3749, 0.25, 0.5308], ["Se", "4c", 0.4696, 0.25, 0.2851]], "relaxed_in": "r²SCAN", "starting_structure": "a calculated one from the Materials Project"}, "values": {"sites": {"Eu": {"Vzz_1e21_V_per_m2": 1.08, "asymmetry": 0.54, "isotope": "151Eu", "quadrupole_coupling_size_MHz": 23.7, "highest_NQR_line_MHz": 6.75}, "Sc1": {"Vzz_1e21_V_per_m2": -0.72, "asymmetry": 0.11, "Vzz_axis": "along c (towards a neighbouring Se)", "isotope": "45Sc", "quadrupole_coupling_size_MHz": 3.82, "highest_NQR_line_MHz": 0.817}, "Sc2": {"Vzz_1e21_V_per_m2": 0.26, "asymmetry": 0.28, "Vzz_axis": "towards a neighbouring Se", "isotope": "45Sc", "quadrupole_coupling_size_MHz": 1.37, "highest_NQR_line_MHz": 0.29}, "Se1": {"Vzz_1e21_V_per_m2": -3.0, "asymmetry": 0.52}, "Se2": {"Vzz_1e21_V_per_m2": -2.35, "asymmetry": 0.14}, "Se3": {"Vzz_1e21_V_per_m2": -2.91, "asymmetry": 0.17}, "Se4": {"Vzz_1e21_V_per_m2": -3.39, "asymmetry": 0.49}}}, "ground_state": {"method": "r²SCAN", "program": "dft", "energy_above_hull_meV_per_atom": 0, "magnetic_order": "antiferromagnetic", "kind_of_order_is_decided_in_this_method": false}, "notes_on_the_results": {"notes": ["The remaining notes are on the crystal's structure and ground state.", "The magnetic order is undecided, since the lowest states are too close to rank with confidence."]}, "run_times": {"this_property": ["r²SCAN single point with electric field gradients (28 atoms, 56 k-points, spin-polarised): 66 s on 16 vCPUs (AMD EPYC)."]}}